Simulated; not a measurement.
{"formula": "Ba6AgIn", "space_group": "I4/mmm", "property": "orbital make-up of the electronic states", "method": {"name": "r²SCAN, with Löwdin's projections of the states", "program": "our DFT code", "known_error": "In our tests on 61 crystals, our DFT code and VASP agreed within 0.05 eV on a centre and 1 point on a share nine times in ten, but another choice of orbitals often changes a share by 10 to 60% of itself, and typically moves a centre by 0.1 eV, or by 0.3 for an early metal's d and 0.7 for a metal's p."}, "notes": ["Our DFT code projects the states on free atoms' orbitals, made orthogonal by Löwdin's method, and our own script averages over energy, so counts and shares are approximate.", "The remaining notes are on the crystal's structure and ground state.", "r²SCAN can give a metal moments that are too large, or that the real one lacks, and can choose the wrong order."], "caution": "Some of these results are doubtful; see the notes after them.", "values": {"filled_shells": null, "shares_at_the_fermi_level_percent": null}, "structure": {"cell": {"a": 6.004, "c": 22.987}, "sites": [["Ba", "4e", 0, 0, 0.254], ["Ba", "8g", 0, 0.5, 0.0855], ["Ag", "2a", 0, 0, 0], ["In", "2b", 0, 0, 0.5]], "relaxed_in": "r²SCAN", "starting_structure": "a calculated one from the Alexandria database"}, "ground_state": {"method": "r²SCAN", "program": "our DFT code", "energy_above_hull_meV_per_atom": 20, "magnetic_order": "antiferromagnetic"}, "notes_on_the_results": {"notes": ["A run for this analysis departs from the ground state's: a moment differs by 0.21 μB. So one of the two isn't converged, or they are in different states. For that reason its figures, which follow, don't count as the crystal's values. Filled states per atom, of the shells that this analysis covers, with their centre, and in brackets their mean energies around the 10% and the 90% mark: Ba 5p, 6.0 electrons at −14.58 eV (−14.98 to −14.19); Ag 4d, 9.9 electrons at −4.55 eV (−4.60 to −4.47); In 5s, 1.7 electrons at −5.03 eV (−5.31 to −3.24); In 5p, 3.3 electrons at −0.82 eV (−3.93 to −0.20). Energies are from the Fermi level, and states are counted down to −12 eV, or −17 for Ba 5p, In 5s and In 5p. A shell may have gaps between its marks, and a little weight in a distant band can pull either one far out.", "A run for this analysis departs from the ground state's: a moment differs by 0.21 μB. So one of the two isn't converged, or they are in different states. For that reason its figures, which follow, don't count as the crystal's values. States at the Fermi level, per eV and per atom of each element: Ba 5d 0.394, Ag 4d 0.012, In 5s 0.029 and In 5p 0.310. So the states there are 71% Ba 5d, 1% In 5s, 9% In 5p and 18% in other orbitals. The d shell of Ba is wide enough to take in part of its neighbours' states, so its share can be too high. All the states, of both spins, per eV and atom: 0.415 at the Fermi level. Below it they average 1.054 over 0.3 eV and 0.908 over 1.5 eV, and above it 1.051 and 1.346. Averaged over about 0.1 eV, the curve that gives those means has 1.183 at its own Fermi level, so the figures at the Fermi level depend much on how the states are smeared and sampled. Within 1.5 eV of the Fermi level, and averaged over about 0.1 eV, that density is highest (1.81) at the upper end of that range. It is lowest (0.31) at the lower end of that range."]}, "run_times": {"this_property": ["Our DFT code, r²SCAN single point with density of states, 8 runs (16 atoms, 363-point k-mesh for the density of states, spin-polarised): from 2.8 min (108 k-points) to 6.6 min (243 k-points) on 16 vCPUs (AMD EPYC), summing to 36 min.", "Of these, the runs added for the analysis of the shells (methods run: r²SCAN) used 4.6 vCPU-hours.", "Of these, the runs added for the analysis of the Fermi level (methods run: r²SCAN) used 4.9 vCPU-hours.", "A calculation may also rest on runs that weren't added for it."]}}